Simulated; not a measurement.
{"formula": "CuMg5Cl12", "space_group": "C2/m", "property": "band gap", "method": {"name": "HSE06, without phonons or spin–orbit coupling", "program": "dft", "known_error": "In our tests on 44 magnetic insulators of 3d metals, HSE06 missed the measured gap, mostly an edge of absorption, by 0.7 eV on average, and was usually too wide."}, "notes": ["Whether the gap is direct is left open, since the calculated cell is nearly 3 copies of a smaller one, whose bands it folds together.", "Excitations within a partly filled d shell can absorb light far below this gap.", "The remaining notes are on the crystal's structure and ground state.", "r²SCAN+rVV10 can choose the wrong magnetic order, or give one to a crystal that really has none."], "caution": "The crystal's structure or ground state is in some doubt; see the notes after the results.", "values": {"band_gap_eV": 2.75, "gap_type": null, "least_direct_gap_eV": null, "sizes_of_the_largest_moments_within_atomic_spheres_μB": {"Cu": 0.69}}, "structure": {"cell": {"a": 6.316, "b": 10.676, "c": 11.821, "beta": 80.67}, "sites": [["Cu", "2a", 0, 0, 0], ["Mg", "2d", 0, 0.5, 0.5], ["Mg", "4g", 0, 0.3382, 0], ["Mg", "4h", 0, 0.1667, 0.5], ["Cl", "4i", 0.203, 0, 0.3826], ["Cl", "4i", 0.3897, 0, 0.8756], ["Cl", "8j", 0.1189, 0.1587, 0.1122], ["Cl", "8j", 0.2032, 0.333, 0.3818]], "relaxed_in": "r²SCAN+rVV10", "starting_structure": "a calculated one from the Alexandria database"}, "ground_state": {"method": "r²SCAN+rVV10", "program": "dft", "energy_above_hull_meV_per_atom": 15, "band_gap_eV": 0.75, "magnetic_order": "ferromagnetic", "kind_of_order_is_decided_in_this_method": false}, "notes_on_the_results": {"notes": ["The remaining notes are on the crystal's structure and ground state.", "The crystal's relaxation moved far from the starting structure.", "The magnetic order is undecided, since the lowest states are too close to rank with confidence."]}, "run_times": {"this_property": ["HSE06 single point with band energies (18 atoms, 24 k-points, bands at 7 k-points, spin-polarised): 45 s on 16 vCPUs (AMD EPYC)."]}}